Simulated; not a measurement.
{"material": "I4/mcm W₅Si₃(101) on Pbcn W₂C(010)", "family": "joints between two conductors", "design": {"substrate": "W2C", "film": "W5Si3", "fit": 1}, "method": "One abrupt interface between two stoichiometric slabs in vacuum, at 0 K, with the film strained to the substrate. Indices are on the axes of each space group's standard setting. Each crystal was relaxed beforehand in r²SCAN+rVV10 in VASP. The learned potential PET-MAD ranked its faces and endings, and with D3 chose the arrangement, and but for magnetic metals and some other magnets set the film's thinning and inner displacements and each slab's far face, which DFT holds as they are. r²SCAN+rVV10 in our DFT code (PAW, 480 eV, dipole correction) relaxed up to 6 Å on each side of the interface, and the same atoms of each slab alone, for up to three pairs of endings. The values are those of the pair with the highest work of separation less the cost of its two cuts, which is the potential's less what the bare slabs gain in DFT.", "check_against_measurements": {"summary": "The works were compared with published values for 30 pairs. The 6 pairs of solid elements, whose values rest on estimated surface energies, were 0.27 J/m² off (root mean square), but the 24 of a metal on a carbide, nitride or boride, mostly measured as liquid drops and then raised by 28% (the median by which the solid metals' calculated surface energies exceed their liquids' measured surface tensions), were 1.3 J/m² too high on average, and their differences hardly beat predicting none (1.15 against 1.26 J/m²). The work functions of 41 faces, nearly all of elements, were 0.31 eV off, and 0.11 eV too low on average. Works between other compounds, and the distance, are unchecked. About a fifth of the library was added after this comparison: most of its magnets, ordered alloys and semimetals, every crystal of over 24 atoms, and those with Pr, Nd or a noble gas.", "properties": {"work of separation": {"bar": "missed, with an error in a change of 1.18 J/m², against a bar of 0.45 and 1.44 for predicting no change", "least_change_taken_as_resolved": "1.45 J/m²"}, "contact potential": {"bar": "missed, with an error in a change of 0.41 eV, against a bar of 0.30 and 0.82 for predicting no change", "least_change_taken_as_resolved": "0.45 eV"}}}, "warnings": ["Nothing tests how far the two crystals would react in time, or whether this interface could be grown. Other faces, endings or oxygen contents can give very different values."], "substrate": {"formula": "W2C", "space_group": "Pbcn", "lattice_lengths_A": [4.705, 6.063, 5.194], "face": "(010)", "cells_in_the_ending": 1, "outer_planes_before_relaxing": "W₂C, W₂C at 1.6 Å", "on_the_relaxed_bare_face": "each element's outermost atom lies at a depth of 0.0 Å for C and 0.3 Å for W", "bare_work_function_eV": 4.75}, "film": {"formula": "W5Si3", "space_group": "I4/mcm", "lattice_lengths_A": [9.595, 9.595, 4.925], "face": "(101)", "cells_in_the_ending": 1, "outer_planes_before_relaxing": "W, WSi at 0.5 Å, W₂Si at 0.8 Å, Si at 1.1 Å", "on_the_relaxed_bare_face": "each element's outermost atom lies at a depth of 0.0 Å for W and 0.1 Å for Si", "note": "The lattice lengths are the unstrained crystal's, and the bare levels the strained film's.", "bare_work_function_eV": 4.8}, "fit": "1 cell of W₅Si₃(101) on 2 of W₂C(010), with [1-1-1] along [10-1], in 48.9 Å² and 96 atoms; the film is strained by −1.9% and −3.7% in the plane and +2.9% along its normal", "values": {"work_of_separation_J_per_m2": 5.38, "shortest_distance_across_A": 1.97, "contact_potential_eV": 0.05}, "standard_errors": {"work_of_separation_J_per_m2": 0.14, "contact_potential_eV": 0.2, "shortest_distance_across_A": 0.05}, "definitions": {"work_of_separation_J_per_m2": "The energy to part the interface into two relaxed slabs, with the film still strained.", "shortest_distance_across_A": "The shortest distance between an atom of the substrate and one of the film.", "contact_potential_eV": "The film's work function less the substrate's, on the bare faces that join.", "standard_errors": "Rough allowances for tied endings, a field in a slab, charge in r²SCAN's bands or a semimetal's gap on the k-mesh. They aren't statistical, and leave out the method's own error."}, "search": ["the learned potential PET-MAD, with D3's dispersion, relaxed 96 placings of 6 pairs of endings, and has a work of separation of 5.49 J/m² for this one", "W₂C ends, before relaxing and in one cell of its face, in W₂C, W₂C at 1.6 Å", "W₅Si₃ ends, before relaxing and in one cell of its face, in W, WSi at 0.5 Å, W₂Si at 0.8 Å, Si at 1.1 Å"], "other_endings": ["in the same DFT with W₅Si₃ ending in W, W at 0.7 Å, WSi at 1.2 Å, W₂Si at 1.5 Å, which ranks 0.05 J/m² behind: contact potential −0.35 eV and work of separation 5.66 J/m², with a bare work function of 4.40 eV for W₅Si₃ and W–C nearest across (its joined cell's furthest atom, of W, moved 0.45 Å)", "in the same DFT with W₂C ending in W₂C, W₂C at 1.5 Å and W₅Si₃ ending in W, W at 0.7 Å, WSi at 1.2 Å, W₂Si at 1.5 Å, which ranks 0.31 J/m² behind: contact potential −0.03 eV and work of separation 5.37 J/m², with a bare work function of 4.42 eV for W₂C, a bare work function of 4.40 eV for W₅Si₃ and W–C nearest across (its joined cell's furthest atom, of W, moved 0.50 Å)", "another pair of endings ties with the first, in this ranking or in the potential's alone, so its values could have come first"], "bonding": "shortest distance across 1.97 Å (Si–C, the film's atom first); contacts within 1.17 times their covalent radii and 0.7 Å of both atoms' shortest: Si–C 2.0 per nm² at 1.97 Å, W–C 4.1 per nm² at 2.11–2.15 Å, Si–W 8.2 per nm² at 2.52–2.74 Å, W–W 12.3 per nm² at 2.69–3.03 Å", "structure": {"cell_A": [[4.705, 5.194, 0.0], [-4.705, 5.194, 0.0], [0.0, 0.0, 38.4]], "symbols": "C W W W W C C W W W W C C W W W W C C W W W W C C W W W W C C W W W W C C W W W W C C W W W W C W Si W W Si W Si W W Si W W Si W Si W W Si W W Si W Si W W Si W W Si W Si W W Si W W Si W Si W W Si W W Si W Si W", "substrate_atoms": 48, "positions_from_the_learned_potential_A": [[2.35, 3.9, 6.91], [1.37, 2.19, 7.2], [-1.36, 5.59, 7.2], [1.19, 4.77, 8.55], [-1.19, 8.2, 8.55], [-0.0, 1.29, 8.54], [-0.0, 3.89, 10.05], [-1.2, 5.62, 10.07], [1.2, 2.17, 10.06], [-1.14, 8.21, 11.58], [1.14, 4.77, 11.58], [-2.35, 6.49, 11.6], [2.35, 3.89, 13.07], [1.14, 2.18, 13.08], [-1.15, 5.62, 13.1], [1.2, 4.77, 14.6], [-1.21, 8.22, 14.61], [-0.02, 1.29, 14.6], [-0.04, 3.88, 16.16], [-1.19, 5.63, 16.08], [1.23, 2.22, 16.01], [-1.25, 8.22, 17.64], [1.32, 4.72, 17.52], [-2.36, 6.56, 17.56], [-2.36, 3.9, 6.91], [1.37, 7.39, 7.2], [3.34, 5.59, 7.2], [-3.51, 4.77, 8.55], [-1.19, 3.01, 8.55], [-0.0, 6.49, 8.54], [-0.0, 9.09, 10.05], [3.5, 5.62, 10.07], [1.2, 7.36, 10.06], [-1.14, 3.02, 11.58], [-3.57, 4.77, 11.58], [2.35, 6.49, 11.6], [-2.34, 3.89, 13.07], [1.14, 7.37, 13.09], [3.56, 5.61, 13.08], [-3.51, 4.76, 14.58], [-1.21, 3.02, 14.63], [0.03, 6.51, 14.63], [-0.01, 9.06, 16.13], [3.54, 5.62, 16.13], [1.21, 7.36, 16.18], [-1.31, 3.12, 17.73], [-3.43, 4.83, 17.49], [2.4, 6.49, 17.72], [-1.32, 2.63, 31.49], [2.86, 3.36, 31.34], [0.6, 9.14, 30.96], [1.06, 1.66, 31.07], [1.15, 6.71, 31.34], [0.58, 4.36, 30.61], [-1.84, 5.0, 30.88], [3.28, 5.59, 30.2], [-0.8, 6.88, 29.61], [-0.32, 2.4, 29.04], [1.98, 8.1, 28.96], [-3.39, 5.73, 28.81], [1.27, 5.76, 28.7], [2.01, 3.32, 28.59], [-0.29, 8.98, 28.38], [-0.82, 4.56, 27.96], [3.39, 5.8, 27.32], [-1.83, 6.58, 26.91], [0.58, 7.04, 26.65], [-3.42, 4.65, 26.54], [1.28, 4.66, 26.51], [0.58, 2.28, 26.4], [-1.84, 2.73, 26.14], [-1.33, 8.69, 25.73], [-0.81, 4.74, 25.07], [4.41, 5.5, 24.66], [1.99, 5.97, 24.42], [1.28, 8.76, 24.28], [1.29, 3.59, 24.28], [-2.71, 6.4, 24.16], [-0.31, 6.85, 23.85], [-0.81, 2.43, 23.52], [-1.32, 8.91, 22.83], [-1.83, 4.46, 22.47], [0.6, 4.94, 22.18], [1.29, 7.68, 22.01], [1.29, 2.5, 22.08], [-4.16, 5.36, 21.98], [2.84, 5.8, 21.52], [-1.37, 6.55, 21.19], [-0.7, 2.6, 20.6], [-0.31, 8.63, 20.21], [1.94, 3.85, 20.1], [1.32, 6.8, 19.5], [-3.24, 6.75, 19.32], [-2.69, 4.34, 19.99], [-0.32, 4.9, 19.45], [3.85, 5.62, 19.04]], "relaxed_positions_A": [[2.35, 3.9, 6.91], [1.37, 2.19, 7.2], [-1.36, 5.59, 7.2], [1.19, 4.77, 8.55], [-1.19, 8.2, 8.55], [-0.0, 1.29, 8.54], [-0.0, 3.89, 10.05], [-1.2, 5.62, 10.07], [1.2, 2.17, 10.06], [-1.14, 8.21, 11.58], [1.14, 4.77, 11.58], [-2.35, 6.49, 11.6], [2.36, 3.89, 13.06], [1.16, 2.17, 13.11], [-1.16, 5.62, 13.11], [1.19, 4.76, 14.6], [-1.19, 8.23, 14.62], [-0.03, 1.3, 14.61], [-0.05, 3.87, 16.16], [-1.18, 5.63, 16.08], [1.21, 2.21, 16.01], [-1.27, 8.22, 17.62], [1.29, 4.73, 17.53], [-2.36, 6.55, 17.6], [-2.36, 3.9, 6.91], [1.37, 7.39, 7.2], [3.34, 5.59, 7.2], [-3.51, 4.77, 8.55], [-1.19, 3.01, 8.55], [-0.0, 6.49, 8.54], [-0.0, 9.09, 10.05], [3.5, 5.62, 10.07], [1.2, 7.36, 10.06], [-1.14, 3.02, 11.58], [-3.57, 4.77, 11.58], [2.35, 6.49, 11.6], [-2.34, 3.9, 13.06], [1.18, 7.37, 13.13], [3.52, 5.62, 13.11], [-3.51, 4.77, 14.58], [-1.21, 3.02, 14.63], [0.03, 6.51, 14.63], [0.01, 9.07, 16.14], [3.55, 5.62, 16.16], [1.21, 7.37, 16.16], [-1.3, 3.12, 17.73], [-3.43, 4.83, 17.52], [2.39, 6.49, 17.74], [-1.31, 2.63, 31.56], [2.87, 3.36, 31.41], [0.61, 9.14, 31.03], [1.07, 1.66, 31.14], [1.16, 6.71, 31.41], [0.59, 4.36, 30.68], [-1.83, 5.0, 30.94], [3.29, 5.59, 30.27], [-0.79, 6.88, 29.68], [-0.31, 2.4, 29.1], [1.99, 8.1, 29.03], [-3.38, 5.73, 28.88], [1.28, 5.76, 28.77], [2.02, 3.32, 28.66], [-0.28, 8.98, 28.45], [-0.81, 4.56, 28.03], [3.4, 5.8, 27.39], [-1.82, 6.58, 26.98], [0.59, 7.04, 26.72], [-3.41, 4.65, 26.61], [1.29, 4.66, 26.58], [0.59, 2.28, 26.47], [-1.83, 2.73, 26.21], [-1.32, 8.69, 25.8], [-0.8, 4.74, 25.14], [4.42, 5.5, 24.73], [2.0, 5.98, 24.48], [1.28, 8.77, 24.32], [1.31, 3.59, 24.34], [-2.7, 6.4, 24.24], [-0.3, 6.85, 23.92], [-0.8, 2.45, 23.6], [-1.3, 8.91, 22.88], [-1.83, 4.47, 22.52], [0.6, 4.93, 22.26], [1.28, 7.67, 22.03], [1.3, 2.49, 22.13], [-4.17, 5.36, 21.99], [2.83, 5.77, 21.51], [-1.35, 6.58, 21.25], [-0.69, 2.59, 20.65], [-0.31, 8.62, 20.15], [1.92, 3.82, 20.12], [1.29, 6.76, 19.52], [-3.2, 6.71, 19.37], [-2.66, 4.32, 20.05], [-0.32, 4.86, 19.46], [3.87, 5.66, 19.06]], "largest_force_eV_per_A": 0.05}, "run_times": ["structure search with the learned potential PET-MAD and D3 (96 atoms): 318 s on 16 vCPUs (Intel Xeon).", "r²SCAN+rVV10 relaxation of a slab in our DFT code, 7 runs (48 to 96 atoms): 34 to 343 s each on 16 vCPUs (AMD EPYC, Intel Xeon).", "r²SCAN+rVV10 single point of a slab in our DFT code, 7 runs (48 to 96 atoms): 34 to 298 s each on 16 vCPUs (AMD EPYC, Intel Xeon)."]}